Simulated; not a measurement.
{"material": "A free film of monoclinic (P2₁/c) ZrO2 with (110) faces, 8 layers of cations thick, at its crystal's own lattice, with 3 × (H2O taken up) on each face of the cell", "series": ["A free film of monoclinic (P2₁/c) ZrO2 with (110) faces, 8 layers of cations thick, at its crystal's own lattice, with both faces ended alike. What changes is the ending.", "A free film of a compound in the phase monoclinic (P2₁/c) with (110) faces, 8 layers of cations thick, at its crystal's own lattice, with 3 × (H2O taken up) on each face of the cell. What changes is the compound.", "A free film of ZrO2 with faces that come from the fluorite cube's {110}, 8 layers of cations thick, at its crystal's own lattice, with 3 × (H2O taken up) on each face of the cell. What changes is the phase and its face.", "A free film of monoclinic (P2₁/c) ZrO2 with (110) faces, 8 layers of cations thick, at its crystal's own lattice, with n × (H2O taken up) on each face of the cell. What changes is the number n."], "method": "Plane-wave PAW DFT in VASP 6.6.1, with static nuclei and a 600 eV cutoff, on a neutral periodic film of Zr16O38H12 with 14 Å of vacuum and a dipole correction. It was cut from the crystal's r²SCAN+rVV10 structure (indexed on a cell of 5.130, 5.234 and 5.291 Å at 90.0°, 99.1° and 90.0°), with a face of 5.291 × 7.328 Å at 96.4°. Energies are on a 2×1 k-mesh that is shifted off Γ. Levels are on a 2×2 one with Γ, which can miss a band's edge, and so are HSE06's energies, as differences from r²SCAN+rVV10's. One-shot HSE06 is HSE06's energy and levels on r²SCAN+rVV10's orbitals, without self-consistency. There is no vibrational energy, substrate or electrode. The learned potential PET-MAD, with an electrostatic term of ours, relaxed 644 arrangements of a face on 1 cut of the crystal, with the inside held, and then 47 whole films. With its steps, r²SCAN+rVV10 relaxed 3 structures, and this is the lowest that keeps the phase. The others ended +0.08 and +0.17 eV from it. No larger cell was searched, and no other phase unless the film fell into it. Every atom was free, with no symmetry. The other functionals' values are single points on that structure and on its crystal's. By our own marks, a film keeps its phase if at most a twentieth of its middle layers' bonds break, as few are new, and as vectors they lie within 0.42 Å of the crystal's on average. A bond that moves by over 1.2 Å counts as broken.", "known_errors": ["r²SCAN+rVV10's adsorption energies of water, with no vibrations, against 10 heats measured on oxides' powders: 39% off on average (our mark is 25%), and 10 are too large in size; the changes between them are 59% off (mark 50%), and 26 of 33 go the right way. This missed our marks.", "r²SCAN+rVV10's adsorption energies of water and ammonia, with no vibrations, against 6 from thermal desorption off single faces of TiO2 and MgO: 24% off on average (our mark is 25%), and 5 are too large in size; the changes between them are 40% off (mark 50%), and 6 of 6 go the right way. This met our marks.", "r²SCAN+rVV10's surface energies with water, against 7 measured on powders: 62% off on average (our mark is 25%), and 0 are too large in size; the changes between them are 92% off (mark 50%), and 13 of 17 go the right way. This missed our marks.", "The crystals' ionisation energies in HSE06, one-shot or self-consistent, against 9 from photoemission on oxides and GaN: 7% off on average (our mark is 10%), and 3 are too large in size; the changes between them are 71% off (mark 50%), and 24 of 27 go the right way. This missed our marks.", "A search with twice the effort, from another seed, found a lower form, by over 0.02 J/m², in 3 of 34 films with an ending or moved ions that keep their phase. The largest gain was 0.09 J/m², or 8% of their mean surface energy.", "The records give the forms so found, but a film with no such start may have missed as much.", "With hydrogen on the faces, the levels depend on which of several nearly tied arrangements is lowest. In 33 of our first 94 watered films with several forms, those within 0.1 eV of each other differed by over 0.5 eV in the vacuum's step, and by up to 1.9 eV, or 30% of an ionisation energy.", "In PBEsol, Quantum ESPRESSO's energies for each area differ from VASP's by 1.1% on average, in 82 of our bare films.", "On average over the 319 of our bare ZrO2 films that had both, one-shot HSE06 differs from self-consistent HSE06 by 0.2% in the energy for each area, +0.05 eV (+0.6%) in the ionisation energy and +0.12 eV (+2.4%) in the gap."], "thickness_at_the_crystal's_density_nm": 1.46, "r²SCAN+rVV10_phase": "Of the 78 bonds that its middle has as cut, it has broken 0, and it has made 0 new. As vectors they lie 0.04 Å from the crystal's. The coordination there is 6.7. So it keeps its phase.", "energies": {"about": "The film's energy over that of its crystal and the gases, for the area of its two faces, so it's their mean. The cell takes up 6 H2O, as free molecules at 0 K.", "surface_energy_J_per_m2": {"r²SCAN+rVV10": -0.27, "r²SCAN": -0.31, "PBEsol": -0.346, "LDA": -0.624, "one-shot HSE06": -0.2}, "the_compound's_usual_phase": "monoclinic (P2₁/c)", "the_film's_energy_over_that_phase's_crystal_and_the_gases_meV_per_cation": {"r²SCAN+rVV10": -81.3, "r²SCAN": -93.1, "PBEsol": -104.0, "LDA": -187.7, "one-shot HSE06": -60.2}, "coverage": "7.78 × (H2O taken up) per nm²", "energy_of_the_change_from_the_bare_film_eV": {"for": "each (H2O taken up)", "r²SCAN+rVV10": -1.589, "r²SCAN": -1.444, "PBEsol": -1.378, "LDA": -1.754, "one-shot HSE06": -1.261, "methods_agree_on_the_sign": "yes"}}, "r²SCAN+rVV10_stress": {"about": "The film's stress beyond its crystal's, as the mean of its two faces. It's positive where a face would shrink, and x is along the cell's first axis.", "surface_stress_N_per_m": {"xx": 0.91, "yy": 0.36, "xy": 0.44}}, "levels_eV": {"the_top's_vacuum_over_the_bottom's": {"r²SCAN+rVV10": 0.01, "r²SCAN": 0.01, "PBEsol": 0.01, "LDA": 0.01}, "about_the_edges": "Against the vacuum beside each face. The film's own edges are its last filled and first empty levels, wherever in the film they lie. The crystal's edges are those of the bulk, placed by the mean potential at the middle layers' cations, so they leave out surface states and confinement.", "the_film's_own_edges": {"r²SCAN+rVV10": {"top": {"ionisation_energy": 6.26, "electron_affinity": 1.94}, "bottom": {"ionisation_energy": 6.25, "electron_affinity": 1.93}, "gap": 4.32}, "one-shot HSE06": {"top": {"ionisation_energy": 7.0, "electron_affinity": 1.5}, "bottom": {"ionisation_energy": 6.99, "electron_affinity": 1.49}, "gap": 5.5}}, "the_crystal's_edges": {"r²SCAN+rVV10": {"top": {"ionisation_energy": 6.24, "electron_affinity": 2.09}, "bottom": {"ionisation_energy": 6.23, "electron_affinity": 2.08}, "gap": 4.15}, "one-shot HSE06": {"top": {"ionisation_energy": 6.97, "electron_affinity": 1.66}, "bottom": {"ionisation_energy": 6.96, "electron_affinity": 1.65}, "gap": 5.31}}, "change_in_the_crystal's_ionisation_energy_from_the_bare_film_as_the_faces'_mean": {"r²SCAN+rVV10": 0.15, "one-shot HSE06": 0.15, "methods_agree_on_the_sign": "yes"}}, "r²SCAN+rVV10_structure": {"about": "Coordinations are Hoppe's effective ones, with their weighted bond lengths. An anion's charge is Bader's, with its hydrogens'. A face's anions are those down to 1.2 Å under its outer layer of cations.", "space_group_within_0.05_A": "P-1", "its_cut_leaves_two_like_faces": true, "the_crystal": {"coordination": 6.7, "bond_A": 2.143, "bader_charge_e": 2.67, "anions": ["4 O on 3 cations at 2.10 Å, -1.31 e", "4 O on 4 cations at 2.21 Å, -1.36 e"]}, "layers_of_cations_from_the_top": {"coordination": [6.6, 6.8, 6.7, 6.7, 6.7, 6.7, 6.8, 6.6], "bond_A": [2.142, 2.144, 2.146, 2.146, 2.145, 2.146, 2.144, 2.142], "bader_charge_e": [2.7, 2.68, 2.68, 2.68, 2.68, 2.68, 2.68, 2.7]}, "spacings_between_them_A": [1.575, 2.076, 1.553, 2.098, 1.553, 2.075, 1.576], "their_changes_from_the_crystal's_percent": [3.6, -2.1, 2.2, -1.0, 2.2, -2.1, 3.7], "each_face's_anions_and_any_foreign_ones_inside": {"top": ["3 O on 3 cations at 2.10 Å, -1.31 e", "2 OH on 1 cation at 2.12 Å, -0.70 e", "1 OH on 2 cations at 2.17 Å, -0.69 e", "1 OH on 3 cations at 2.29 Å, -0.70 e", "1 OH2 on 1 cation at 2.22 Å, -0.02 e"], "bottom": ["3 O on 3 cations at 2.10 Å, -1.31 e", "2 OH on 1 cation at 2.12 Å, -0.70 e", "1 OH on 2 cations at 2.17 Å, -0.69 e", "1 OH on 3 cations at 2.29 Å, -0.70 e", "1 OH2 on 1 cation at 2.22 Å, -0.02 e"]}, "cell_A": [[5.291, 0.0, 0.0], [-0.814, 7.283, 0.0], [0.0, 0.0, 31.5]], "fractional_positions": {"H": "0.8685 0.1719 0.7780; 0.0227 0.7781 0.7753; 0.2550 0.0458 0.7598; 0.5039 0.1941 0.7535; 0.5113 0.5246 0.7356; 0.6381 0.9710 0.7274; 0.4181 0.8330 0.2725; 0.5448 0.2797 0.2644; 0.5533 0.6098 0.2464; 0.8021 0.7579 0.2400; 0.0319 0.0276 0.2244; 0.1883 0.6325 0.2220", "O": "0.1678 0.8241 0.7586; 0.3100 0.1800 0.7545; 0.7978 0.1886 0.7503; 0.3997 0.5076 0.7114; 0.5698 0.8885 0.7048; 0.9156 0.5298 0.7028; 0.0706 0.0096 0.6812; 0.7435 0.2357 0.6644; 0.2642 0.3438 0.6435; 0.4137 0.7345 0.6387; 0.9118 0.7275 0.6374; 0.4819 0.0333 0.5934; 0.9843 0.0452 0.5914; 0.6363 0.4272 0.5895; 0.1501 0.5279 0.5669; 0.8303 0.7604 0.5482; 0.3450 0.8576 0.5265; 0.9928 0.2443 0.5239; 0.4933 0.2534 0.5223; 0.5635 0.5510 0.4777; 0.0640 0.5600 0.4761; 0.7117 0.9467 0.4734; 0.2264 0.0440 0.4517; 0.9065 0.2766 0.4330; 0.4205 0.3771 0.4105; 0.0725 0.7592 0.4086; 0.5749 0.7710 0.4065; 0.1444 0.0765 0.3626; 0.6426 0.0696 0.3612; 0.7928 0.4602 0.3565; 0.3133 0.5683 0.3356; 0.9856 0.7942 0.3187; 0.1410 0.2739 0.2971; 0.4864 0.9155 0.2952; 0.6568 0.2965 0.2885; 0.2592 0.6151 0.2496; 0.7472 0.6238 0.2454; 0.8890 0.9797 0.2414", "Zr": "0.0779 0.2796 0.7024; 0.1753 0.7573 0.6946; 0.6370 0.4943 0.6527; 0.7199 0.9680 0.6443; 0.1798 0.7981 0.5851; 0.2649 0.2754 0.5800; 0.7132 0.0155 0.5363; 0.7977 0.4889 0.5303; 0.2592 0.3155 0.4696; 0.3438 0.7889 0.4637; 0.7922 0.5293 0.4199; 0.8767 0.0066 0.4148; 0.3364 0.8360 0.3557; 0.4200 0.3098 0.3473; 0.8808 0.0463 0.3054; 0.9791 0.5241 0.2976"}}, "run_times": ["a crystal's r²SCAN+rVV10 relaxation in VASP, with steps from PET-MAD (12 atoms): 274 s on 16 vCPUs (AMD EPYC).", "a search of the faces with the learned potential PET-MAD, 5 runs (48 to 66 atoms): 105 to 486 s each on 16 vCPUs (AMD EPYC, Intel Xeon).", "a film's r²SCAN+rVV10 relaxation in VASP, with steps from PET-MAD, 4 runs (48 to 66 atoms): 593 to 1,126 s each on 16 vCPUs (AMD EPYC, Intel Xeon).", "relaxations with the learned potential PET-MAD, 2 runs (48 to 66 atoms): 30 to 44 s each on 8 vCPUs (AMD EPYC).", "a film's single points in VASP, in r²SCAN+rVV10, r²SCAN, PBEsol and the LDA, with Bader's charges by critic2, 2 runs (48 to 66 atoms): 828 to 1,426 s each on 16 vCPUs (AMD EPYC).", "a film's one-shot HSE06 single point in VASP, after one in r²SCAN+rVV10, 2 runs (48 to 66 atoms): 578 to 1,264 s each on 16 vCPUs (AMD EPYC, Intel Xeon).", "a crystal's single points in VASP, in r²SCAN+rVV10, r²SCAN, PBEsol and the LDA, with Bader's charges by critic2 (12 atoms): 163 s on 8 vCPUs (Intel Xeon).", "a crystal's one-shot HSE06 single point in VASP, after one in r²SCAN+rVV10, 2 runs (12 atoms): 160 to 197 s each on 8 vCPUs (AMD EPYC, Intel Xeon).", "a crystal's single points in VASP, in r²SCAN+rVV10, r²SCAN, PBEsol and the LDA, with Bader's charges by critic2 (12 atoms): 179 s on 16 vCPUs (AMD EPYC).", "a film's HSE06 single point in VASP, after one in r²SCAN+rVV10 (48 atoms): 4,874 s on 32 vCPUs (AMD EPYC).", "a crystal's HSE06 single point in VASP, after one in r²SCAN+rVV10 (12 atoms): 1,028 s on 32 vCPUs (AMD EPYC).", "a molecule's r²SCAN+rVV10 relaxation in VASP, and its single points in the other functionals (3 atoms): 457 s on 16 vCPUs (AMD EPYC)."]}